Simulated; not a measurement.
{"property": "hyperfine couplings of a paramagnetic defect, as ESR and ENDOR would see them", "host": "wurtzite AlN", "formula": "AlN", "defect": "an interstitial N", "symbol": "N_i", "charge": -2, "spin_S": "1/2", "method": "Every coupling is calculated by DFT, and not measured, in the plane-wave PAW program VASP 6.6.1 (a patched build), with the tensors as in Szász, Hornos, Marsman and Gali (Phys. Rev. B 88, 075202). Each is under its method's name: the screened hybrid HSE06; DD-PBE0, an unscreened hybrid with a share of 1/ε∞ = 0.236 of exact exchange (with ε∞ from r²SCAN in our DFT code); the meta-GGA r²SCAN; or the GGA PBEsol. With less exact exchange a trapped carrier tends to spread further. The cell has 160 sites, on r²SCAN's lattice from our DFT code, with the Γ point alone, a cutoff of 400 eV and the PAW files Al_GW and N. The starting structure and the spin came from an earlier search over sites, shapes and spins, in r²SCAN and HSE06 in our DFT code. HSE06 relaxed it at that spin, aiming at forces under 0.05 eV/Å. Each method was then made self-consistent at that one structure and spin, from HSE06's orbitals. To show the one k-point's error, which is probably smaller in the hybrids, PBEsol was also run on a 2×2×2 Monkhorst–Pack mesh. The contact term includes VASP's perturbative term for the core's polarisation at N, which VASP finds with a GGA's potential in every method. It leaves out the frozen core's polarisation at Al. The calculation is scalar-relativistic, with no spin–orbit coupling, and so has no g shift and no orbital term. It has no vibrations either. Nuclear spins, moments and abundances are from EasySpin's table, after Stone (IAEA INDC(NDS)-0658 and 0650).", "lab_check": "For nuclei other than transition-metal guests' own, the method passed its check against 73 measured couplings of 45 centres: HSE06's median error in a coupling's size was 7%, with 65 within 30%. DD-PBE0's was 7%, r²SCAN's 10% and PBEsol's 19%. HSE06's median error in 16 measured quadrupole couplings' sizes was 8%, and 58 of 71 centres had the point group of their source's model. Signs weren't checked, and many of the measured values were read from abstracts or from others' tables. Another 8 measured centres have no finished calculation.", "known_error": "In tests in HSE06 on a few centres, the largest coupling of the atom with the most spin changed by up to 7% in a cell twice as large (5 centres, in SiC, AlN, Si₃N₄ and HfO₂), by up to 3% with a higher cutoff and finer grids (9 centres), and by under 1% when relaxed further (10). In the first two of those tests, weaker couplings changed by up to 11% and 6%. All of those were at the Γ point. For five more centres in smaller cells of InGaZnO₄, In₂O₃ and ZnO, three of them at a mean-value point, the higher cutoff and finer grids changed none by over 4%. In narrower gaps the spin reaches further, and the errors are larger: for Se⁺ in Si, in PBEsol, 512 sites on a mesh changed the nearest Si's coupling by about 20%, and a weaker one by over a factor of two. Each PAW file was tested on a few small radicals or free ions, against all-electron X2C in PySCF in the same functional, with the coupling's operator by our own code. Each isotope below has VASP's error in a for the worst test with s-like spin, and for the worst with pure p or d spin, whose a comes from polarisation alone, where there was such a test. Those errors are percentages of the all-electron HSE06 value, and a positive one lies on the side away from zero. With p or d spin, much of r²SCAN's and PBEsol's difference from HSE06 in a is this error in the core's treatment, so b and the atoms' spins compare the functionals more fairly. The field gradients weren't tested in that way. Quadrupole couplings of B, Zn, Ga, Ge and In may be somewhat off. Searching 61 defects again, with three times the random moves, found a lower state at 7 of their 183 stable charges (4%).", "definitions": "Couplings are for H = S·A·I, with the state's whole spin S, and include the sign of the isotope's magnetic moment. The isotropic part a is the contact term. The axial part b is half of the dipolar principal value of largest size, so an axial tensor has a + 2b along its axis and a − b across it. At g = 2, 28.0 MHz splits a line by 1 mT. Vzz is the electric field gradient's principal value of largest size, and η is |Vxx − Vyy|/|Vzz|. In the methods other than HSE06, b and Vzz are from the principal values whose axes lie nearest to HSE06's. An atom's spin is the net spin, in electrons, of all the space that is nearer to it than to any other atom, so a vacancy's is shared among its neighbours. The parts by angular momentum are those within its PAW sphere, which misses much of a diffuse orbital and can take in some of a neighbour's. Places are in Å from the defect's middle. They and the axes are in the Cartesian frame of the primitive cell below. A small v is a vacancy.", "notes": ["In the search this charge was never the lowest, at any Fermi level in the gap, so it would be seen only out of equilibrium, as after light or irradiation.", "The quadrupole coupling of Al may be somewhat too small, through its PAW file."], "structure_in_HSE06": {"in_words": "One N lies between the sites, with 3 Al at 1.77 to 1.92 Å and 1 N at 2.08 Å. Of the host's other atoms, these have drawn together: N–Al from 3.08 to 1.97 Å. Of the host's other atoms, these have drawn apart: Al–N from 1.90 to 3.10 Å.", "atoms_as_element_x_y_z_spin": ["N 0.00 0.00 0.00 0.39", "Al -0.83 0.49 -1.49 0.01", "Al -0.83 -1.17 1.26 0.00", "Al 0.60 1.32 1.26 0.00", "N -1.16 0.67 1.59 0.43", "Al 0.58 -2.03 -1.11 0.02", "Al 2.06 0.53 -1.12 0.02", "N 2.33 0.55 0.77 0.00", "N 0.71 -2.29 0.77 0.00", "N -0.97 -1.34 -2.00 0.01", "N 0.68 1.52 -1.99 0.01"]}, "spin_on_all_atoms_by_element": {"HSE06": {"Al": 0.07, "N": 0.93}, "DD-PBE0": {"Al": 0.07, "N": 0.93}, "r²SCAN": {"Al": 0.07, "N": 0.93}, "PBEsol": {"Al": 0.1, "N": 0.9}, "PBEsol on the mesh": {"Al": 0.1, "N": 0.9}}, "isotopes": {"¹⁴N": {"I": "1", "γ/2π_MHz/T": 3.078, "Q_barn": 0.02044, "natural_abundance_percent": 99.632, "tests_on_radicals": {"with s-like spin": {"all_electron_a_in_HSE06_MHz": 127, "VASP's_error_percent": {"HSE06": 2, "r²SCAN": 13, "PBEsol": 5}}, "with pure p spin": {"all_electron_a_in_HSE06_MHz": 26.2, "VASP's_error_percent": {"HSE06": 6, "r²SCAN": 67, "PBEsol": 22}}, "VASP's_error_in_b_in_HSE06_percent": 3}}, "²⁷Al": {"I": "5/2", "γ/2π_MHz/T": 11.103, "Q_barn": 0.1466, "natural_abundance_percent": 100.0, "tests_on_radicals": {"with s-like spin": {"all_electron_a_in_HSE06_MHz": 640, "VASP's_error_percent": {"HSE06": -1, "r²SCAN": -5, "PBEsol": 0}}, "with pure p spin": {"all_electron_a_in_HSE06_MHz": -118, "VASP's_error_percent": {"HSE06": 4, "r²SCAN": 11, "PBEsol": -4}}, "VASP's_error_in_b_in_HSE06_percent": 0}}}, "about_the_shells": "No symmetry was imposed on the runs. The approximate point group has those of the crystal's operations that keep the nearby atoms within 0.07 Å (0.2 Å in a flexible network, if its bonds match), and the main spins and their couplings within 15%, in HSE06 or on a mesh if one was run. Spins and tensors are averaged over it, since the supercell and its k-point often have less symmetry than the defect. Where they split like nuclei by more than that, the group found is too low. A shell is the nuclei of one element that lie about as far from the defect's middle and whose principal values match within about 5% of the largest, by symmetry or by chance. Its values are their mean, and its place, neighbours and axis are those of one of them. Only the defect's own atoms, those with the most spin and the most strongly coupled are given, and none that lies nearly as close to the defect's image in the next cell. The values are for one frozen structure, whose spin can be gathered on fewer atoms than ESR finds. A real centre that hops or tunnels between like distortions shows their average, and one on another of the host's sites may differ.", "approximate_point_group": "Cs", "shells": [{"nucleus": "¹⁴N", "count": 1, "role": "the defect's own", "place_Å": "0.00 0.00 0.00", "from_the_nearest_atom_with_the_most_spin_Å": 2.08, "neighbours": "3 Al at 1.77 to 1.92 Å", "spin_on_each_atom": {"HSE06": 0.39, "DD-PBE0": 0.39, "r²SCAN": 0.383, "PBEsol": 0.363, "PBEsol on the mesh": 0.363}, "spin_in_its_sphere_in_HSE06": {"s": 0.017, "p": 0.261}, "isotropic_a_MHz": {"HSE06": 36.3, "DD-PBE0": 35.9, "r²SCAN": 46.2, "PBEsol": 32.9, "PBEsol on the mesh": 33.0}, "core's_part_of_a_in_HSE06_MHz": -19.3, "axial_b_MHz": {"HSE06": 19.4, "DD-PBE0": 19.4, "r²SCAN": 19.3, "PBEsol": 17.6, "PBEsol on the mesh": 17.6}, "principal_values_in_HSE06_MHz": [75.1, 17.0, 16.9], "axis_of_b_in_HSE06": "-0.60 0.35 0.72", "quadrupole_coupling_eQVzz/h_MHz": {"HSE06": 3.67, "DD-PBE0": 3.67, "r²SCAN": 3.66, "PBEsol": 3.46, "PBEsol on the mesh": 3.46}, "η_in_HSE06": 0.16}, {"nucleus": "¹⁴N", "count": 1, "role": "the one with the most spin in HSE06", "place_Å": "-1.16 0.67 1.59", "neighbours": "4 Al at 1.75 to 1.97 Å", "spin_on_each_atom": {"HSE06": 0.429, "DD-PBE0": 0.428, "r²SCAN": 0.424, "PBEsol": 0.402, "PBEsol on the mesh": 0.403}, "spin_in_its_sphere_in_HSE06": {"s": 0.021, "p": 0.318}, "isotropic_a_MHz": {"HSE06": 45.7, "DD-PBE0": 45.2, "r²SCAN": 55.7, "PBEsol": 37.6, "PBEsol on the mesh": 37.5}, "core's_part_of_a_in_HSE06_MHz": -23.8, "axial_b_MHz": {"HSE06": 23.7, "DD-PBE0": 23.6, "r²SCAN": 23.8, "PBEsol": 21.7, "PBEsol on the mesh": 21.8}, "principal_values_in_HSE06_MHz": [93.1, 22.3, 21.8], "axis_of_b_in_HSE06": "-0.47 0.27 0.84", "quadrupole_coupling_eQVzz/h_MHz": {"HSE06": 2.24, "DD-PBE0": 2.23, "r²SCAN": 2.19, "PBEsol": 2.05, "PBEsol on the mesh": 2.05}, "η_in_HSE06": 0.23}, {"nucleus": "²⁷Al", "count": 2, "place_Å": "0.60 1.32 1.26", "from_the_nearest_atom_with_the_most_spin_Å": 1.9, "neighbours": "5 N at 1.90 to 1.99 Å", "spin_on_each_atom": {"HSE06": -0.002, "DD-PBE0": -0.002, "r²SCAN": -0.002, "PBEsol": 0.002, "PBEsol on the mesh": 0.002}, "spin_in_its_sphere_in_HSE06": {"s": -0.004, "d": 0.004}, "isotropic_a_MHz": {"HSE06": -35.1, "DD-PBE0": -34.9, "r²SCAN": -29.2, "PBEsol": -23.7, "PBEsol on the mesh": -23.7}, "axial_b_MHz": {"HSE06": 2.09, "DD-PBE0": 2.09, "r²SCAN": 1.98, "PBEsol": 1.88, "PBEsol on the mesh": 1.9}, "principal_values_in_HSE06_MHz": [-38.2, -36.3, -31.0], "axis_of_b_in_HSE06": "-0.60 0.27 0.75", "quadrupole_coupling_eQVzz/h_MHz": {"HSE06": 7.17, "DD-PBE0": 7.18, "r²SCAN": 6.92, "PBEsol": 7.0, "PBEsol on the mesh": 7.0}, "η_in_HSE06": 0.27}, {"nucleus": "¹⁴N", "count": 1, "place_Å": "-2.64 1.54 3.35", "from_the_nearest_atom_with_the_most_spin_Å": 2.46, "neighbours": "4 Al at 1.82 to 1.97 Å", "spin_on_each_atom": {"HSE06": 0.058, "DD-PBE0": 0.057, "r²SCAN": 0.062, "PBEsol": 0.067, "PBEsol on the mesh": 0.067}, "spin_in_its_sphere_in_HSE06": {"s": 0.006, "p": 0.037}, "isotropic_a_MHz": {"HSE06": 16.7, "DD-PBE0": 16.7, "r²SCAN": 18.6, "PBEsol": 16.4, "PBEsol on the mesh": 16.5}, "core's_part_of_a_in_HSE06_MHz": -2.65, "axial_b_MHz": {"HSE06": 2.96, "DD-PBE0": 2.96, "r²SCAN": 3.17, "PBEsol": 3.24, "PBEsol on the mesh": 3.28}, "principal_values_in_HSE06_MHz": [22.6, 13.8, 13.7], "axis_of_b_in_HSE06": "0.67 -0.39 -0.63", "quadrupole_coupling_eQVzz/h_MHz": {"HSE06": -0.74, "DD-PBE0": -0.74, "r²SCAN": -0.7, "PBEsol": -0.58, "PBEsol on the mesh": -0.59}, "η_in_HSE06": 0.85}, {"nucleus": "²⁷Al", "count": 1, "place_Å": "-2.66 1.55 1.43", "from_the_nearest_atom_with_the_most_spin_Å": 1.75, "neighbours": "4 N at 1.75 to 1.92 Å", "spin_on_each_atom": {"HSE06": 0.002, "DD-PBE0": 0.002, "r²SCAN": 0.001, "PBEsol": 0.004, "PBEsol on the mesh": 0.004}, "spin_in_its_sphere_in_HSE06": {"s": -0.002, "d": 0.005}, "isotropic_a_MHz": {"HSE06": -17.1, "DD-PBE0": -16.8, "r²SCAN": -17.6, "PBEsol": -14.3, "PBEsol on the mesh": -14.4}, "axial_b_MHz": {"HSE06": 2.52, "DD-PBE0": 2.53, "r²SCAN": 2.42, "PBEsol": 2.48, "PBEsol on the mesh": 2.46}, "principal_values_in_HSE06_MHz": [-19.8, -19.4, -12.0], "axis_of_b_in_HSE06": "0.81 -0.47 0.34", "quadrupole_coupling_eQVzz/h_MHz": {"HSE06": -10.1, "DD-PBE0": -10.1, "r²SCAN": -9.82, "PBEsol": -9.96, "PBEsol on the mesh": -9.98}, "η_in_HSE06": 0.66}, {"nucleus": "²⁷Al", "count": 1, "place_Å": "-0.95 0.55 3.55", "from_the_nearest_atom_with_the_most_spin_Å": 1.97, "neighbours": "5 N at 1.92 to 2.06 Å", "spin_on_each_atom": {"HSE06": 0.017, "DD-PBE0": 0.017, "r²SCAN": 0.017, "PBEsol": 0.019, "PBEsol on the mesh": 0.019}, "spin_in_its_sphere_in_HSE06": {"s": 0.001, "p": 0.008, "d": 0.007}, "isotropic_a_MHz": {"HSE06": 6.8, "DD-PBE0": 7.29, "r²SCAN": 9.06, "PBEsol": 12.9, "PBEsol on the mesh": 12.8}, "axial_b_MHz": {"HSE06": 4.95, "DD-PBE0": 4.96, "r²SCAN": 4.81, "PBEsol": 4.8, "PBEsol on the mesh": 4.77}, "principal_values_in_HSE06_MHz": [16.7, 2.06, 1.65], "axis_of_b_in_HSE06": "0.08 -0.05 1.00", "quadrupole_coupling_eQVzz/h_MHz": {"HSE06": 0.79, "DD-PBE0": 0.79, "r²SCAN": 0.79, "PBEsol": 0.74, "PBEsol on the mesh": 0.79}, "η_in_HSE06": 0.92}, {"nucleus": "²⁷Al", "count": 1, "place_Å": "-0.83 0.49 -1.49", "from_the_nearest_atom_with_the_most_spin_Å": 3.1, "neighbours": "4 N at 1.77 to 1.90 Å", "spin_on_each_atom": {"HSE06": 0.007, "DD-PBE0": 0.007, "r²SCAN": 0.006, "PBEsol": 0.01, "PBEsol on the mesh": 0.01}, "spin_in_its_sphere_in_HSE06": {"s": -0.001, "d": 0.004}, "isotropic_a_MHz": {"HSE06": -12.2, "DD-PBE0": -11.9, "r²SCAN": -12.8, "PBEsol": -8.58, "PBEsol on the mesh": -9.04}, "axial_b_MHz": {"HSE06": 1.17, "DD-PBE0": 1.17, "r²SCAN": 1.17, "PBEsol": 1.29, "PBEsol on the mesh": 1.27}, "principal_values_in_HSE06_MHz": [-14.0, -12.7, -9.85], "axis_of_b_in_HSE06": "0.86 -0.49 0.16", "quadrupole_coupling_eQVzz/h_MHz": {"HSE06": -11.0, "DD-PBE0": -11.0, "r²SCAN": -10.6, "PBEsol": -10.6, "PBEsol on the mesh": -10.7}, "η_in_HSE06": 0.91}, {"nucleus": "¹⁴N", "count": 1, "place_Å": "2.17 -1.24 -1.80", "from_the_nearest_atom_with_the_most_spin_Å": 5.12, "neighbours": "4 Al at 1.88 to 1.91 Å", "spin_on_each_atom": {"HSE06": 0.018, "DD-PBE0": 0.018, "r²SCAN": 0.019, "PBEsol": 0.019, "PBEsol on the mesh": 0.019}, "spin_in_its_sphere_in_HSE06": {"s": 0.002, "p": 0.01}, "isotropic_a_MHz": {"HSE06": 4.81, "DD-PBE0": 4.82, "r²SCAN": 5.85, "PBEsol": 5.18, "PBEsol on the mesh": 4.95}, "core's_part_of_a_in_HSE06_MHz": -0.72, "axial_b_MHz": {"HSE06": 0.91, "DD-PBE0": 0.91, "r²SCAN": 0.97, "PBEsol": 0.91, "PBEsol on the mesh": 0.93}, "principal_values_in_HSE06_MHz": [6.63, 3.92, 3.89], "axis_of_b_in_HSE06": "0.71 -0.41 -0.57", "quadrupole_coupling_eQVzz/h_MHz": {"HSE06": -0.26, "DD-PBE0": -0.26, "r²SCAN": -0.25, "PBEsol": -0.24, "PBEsol on the mesh": -0.24}, "η_in_HSE06": 0.56}], "agreement_between_methods": {"about": "Each is against HSE06. The overlap is 1 − Σ|s − s′|/Σ(|s| + |s′|) over all atoms, and is 1 where their spins are the same. The counts and the mean are over the shells above that have a principal value of 5 MHz or more in HSE06, and the mean is of the changes' sizes, in the principal value whose axis lies nearest to that of HSE06's largest. DD-PBE0 has nearly HSE06's share of exact exchange in this host, so their agreement is little test.", "DD-PBE0": {"overlap_of_the_atoms'_spins": 1.0, "shells_with_the_same_sign_of_a": "8 of 8", "same_strongest_shell": true, "mean_change_in_the_largest_principal_value_percent": 1}, "r²SCAN": {"overlap_of_the_atoms'_spins": 0.99, "shells_with_the_same_sign_of_a": "8 of 8", "same_strongest_shell": true, "mean_change_in_the_largest_principal_value_percent": 11}, "PBEsol": {"overlap_of_the_atoms'_spins": 0.95, "shells_with_the_same_sign_of_a": "8 of 8", "same_strongest_shell": true, "mean_change_in_the_largest_principal_value_percent": 17}}, "host_crystal": {"space_group": "P6_3mc", "primitive_cell_Å": ["3.1071 0.0000 0.0000", "-1.5536 2.6908 0.0000", "0.0000 0.0000 4.9789"], "supercell_matrix": [[-4, 0, 0], [1, -2, 2], [2, 5, 0]], "nearest_image_Å": 12.4}, "run_times": ["a rough start in PBEsol or PBEsol+U, an HSE06 relaxation, and the couplings in HSE06 and then in the three other methods, and in PBEsol on a mesh, in VASP (161 atoms): 4,076 s on 16 vCPUs (AMD EPYC)."]}